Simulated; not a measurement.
{"material": "amorphous SiO₂/largely crystalline HfO₂ with an oxide layer of 75% Sc and 25% Be", "family": "dipole layers between amorphous silica and largely crystalline hafnia", "design": {"dopant": "Be", "codopant": "Sc", "share": 75}, "added_cations_1e14_per_cm2": {"Be": 1.81, "Sc": 5.44}, "method": "Learned potentials made this structure. NEP89 quenched the two films, and PET-MAD relaxed them, and then, with every mass set to 25 u, melted the middle of the stack at 5000 K, held it at 3200 K for 4.5 ps, cooled it to 1400 K in 9 ps and then to 100 K, and relaxed it. r²SCAN at 500 eV (PAW, Γ point, dipole correction) then relaxed it for up to 12 steps, towards 0.12 eV/Å. Atoms tagged 0 stayed where the potentials put them, and those tagged 2 moved as one body. The undoped stacks' and crystalline oxides' values were calculated beforehand in the DFT code, with the same PAW files. A threshold shift is the vacuum step of a blank, which is the same stack with a layer of HfO₂, less this stack's.", "check_against_measurements": "This method missed its check: for six elements, differences between mean shifts were 0.32 V off, where 0.25 was allowed and predicting no change gives 0.44. That supports a large change's direction, and not its size. The other quantities are unchecked. No measured shift was compared for Be. Measured with Sc alone, in other stacks: −0.05 V for a whole film of its oxide, with fixed charge taken out (Adachi et al., ECS Transactions 11(4), 157, 2007).", "limits": "There is no silicon channel, gate metal or fixed charge, and the layer was put at the interface by hand. The potentials have no explicit long-range electrostatics. PET-MAD's energies favour large dipoles more than r²SCAN's do, so it probably exaggerates differences between layers. The slab's free faces can set its gap. The melt's height is fixed by an assumed volume for each oxide, which the added thickness mostly repeats.", "note": "This is one small glass. Its step scatters from glass to glass by 0.6 to 1.2 V, depending on the layer, so only the mean of many is a prediction. A state's shares are as the DFT code divides it among the atoms, and another division would give other shares.", "zero_of_the_shifts": "The blank only adds HfO₂ to HfO₂, which should shift nothing, yet its vacuum step lies 0.26 ± 0.05 V from that of the stack with no layer, for an unknown cause. So the zero of these shifts is unsure by about that much, and those from the blank were mostly more negative than the measured ones. This layer's mean shift is negative from the blank and positive from the stack with no layer, so the calculation doesn't show which way it moves a threshold.", "threshold_shift_of_all_cells_V": {"mean": -0.103, "standard_error": 0.061, "cells": 128, "mean_from_the_stack_with_no_layer": 0.162}, "r2SCAN": {"vacuum_step_hafnia_less_silica_eV": -1.148, "slab_gap_eV": 4.008, "highest_filled_state_shares": {"O": 0.95, "Si": 0.0, "Hf": 0.05, "Sc": 0.0, "Be": 0.0}, "lowest_empty_state_shares": {"O": 0.4, "Si": 0.01, "Hf": 0.31, "Sc": 0.28, "Be": 0.0}, "threshold_shift_V": -0.707, "largest_force_left_eV_per_angstrom": 0.113, "dopants": {"Be": {"effective_coordination_number": 3.34, "oxygen_bond_angstrom": 1.582, "share_of_its_oxygens_on_Si": 0.86, "share_of_its_oxygens_on_Hf": 0.29}, "Sc": {"effective_coordination_number": 4.49, "oxygen_bond_angstrom": 2.043, "share_of_its_oxygens_on_Si": 0.59, "share_of_its_oxygens_on_Hf": 0.48}}, "Si_O_Si_bridges": 36, "oxygens_on_one_Si": 24, "O_O_bonds": 0}, "structure_from_the_learned_potentials": {"cell_angstrom": [10.5, 10.5, 29.0], "elements": "O O O O O O O O O O Si O O Si O Si O Si Si Si O O Si O Si Si O O O O O O O O O Si Si Si Si O O O O Si Si Si Si O O O O O O Si O Si Si Si O Si Si O O O Si O O O O O O O Hf O O Hf O O O Hf Hf O Hf O Hf Hf Hf Hf O Hf O O Hf O O O Hf Hf Hf O O O O O O O O O O O O Hf Hf O Hf Hf O O O Hf O O Hf O O O O O Hf O O O O O O Hf O O Hf O O O O Hf O Sc O O O O Sc O Be O O O Sc O O Sc Be Sc Sc", "tags": "0000001010011001100101110011100000010111111100110101001010111010101111111112112222111122112121221122222111122212112212111111212121221221221122221111111111111111111", "positions_angstrom": [[5.554, 1.892, 6.471], [6.562, 4.452, 5.962], [10.26, 9.547, 7.908], [0.335, 1.472, 9.027], [4.855, 10.169, 7.835], [3.696, 0.195, 5.494], [8.281, 3.678, 14.84], [0.95, 10.071, 5.581], [1.879, 9.711, 15.356], [6.982, 8.707, 7.936], [5.445, 3.518, 6.765], [5.983, 9.826, 12.707], [3.381, 0.633, 12.468], [2.313, 3.588, 6.398], [0.058, 5.784, 8.174], [3.518, 7.404, 9.962], [5.33, 4.97, 12.902], [0.138, 5.9, 6.559], [1.889, 1.726, 8.63], [6.428, 10.327, 14.218], [4.656, 7.613, 8.74], [2.022, 7.163, 9.452], [1.475, 4.72, 17.36], [8.033, 3.745, 9.742], [2.177, 0.62, 5.955], [10.296, 10.442, 9.237], [9.355, 2.715, 12.578], [1.615, 2.436, 11.96], [0.017, 10.28, 12.903], [8.821, 9.131, 5.878], [3.919, 3.954, 6.307], [5.776, 3.847, 8.355], [0.394, 7.495, 6.209], [2.238, 0.575, 7.563], [6.264, 9.827, 5.695], [4.774, 8.779, 12.342], [7.304, 8.705, 6.323], [3.041, 1.797, 11.412], [0.71, 6.082, 9.619], [3.338, 7.428, 17.357], [8.719, 0.345, 9.597], [6.394, 5.588, 10.431], [3.778, 8.648, 11.019], [5.329, 5.39, 14.474], [7.601, 5.665, 6.405], [6.919, 4.729, 9.159], [7.504, 10.293, 10.702], [3.829, 8.93, 13.676], [7.612, 5.646, 8.027], [3.907, 6.031, 10.85], [9.173, 5.46, 5.958], [10.306, 7.86, 12.732], [2.057, 3.175, 7.946], [10.387, 9.056, 6.365], [0.368, 9.578, 10.465], [5.102, 0.3, 6.351], [5.39, 5.94, 11.606], [5.566, 8.991, 8.701], [1.319, 4.704, 10.148], [10.027, 9.177, 11.819], [9.39, 3.956, 13.668], [7.103, 7.134, 5.868], [1.627, 7.222, 14.979], [1.957, 2.213, 5.532], [2.309, 5.81, 14.61], [1.336, 4.87, 6.048], [6.168, 9.567, 10.102], [5.627, 7.39, 12.267], [4.0, 3.071, 11.361], [10.1, 6.638, 10.61], [2.802, 1.306, 9.881], [8.429, 9.226, 11.514], [3.394, 0.935, 19.188], [2.148, 4.689, 15.806], [8.382, 7.095, 19.803], [1.344, 7.27, 21.973], [6.669, 6.162, 14.973], [7.807, 5.903, 17.407], [8.344, 5.904, 23.449], [10.094, 4.605, 23.078], [4.847, 2.021, 21.976], [4.847, 5.901, 23.445], [10.133, 6.221, 19.292], [4.061, 9.988, 16.283], [10.216, 2.446, 19.148], [8.572, 1.105, 16.204], [6.592, 9.853, 23.075], [6.597, 4.608, 23.076], [10.044, 1.002, 17.784], [6.531, 2.543, 19.077], [6.593, 8.381, 21.683], [3.943, 6.285, 14.744], [1.343, 2.019, 21.977], [1.338, 7.222, 19.866], [1.343, 8.71, 23.498], [8.342, 0.652, 23.452], [5.706, 9.821, 17.434], [3.509, 0.559, 14.448], [10.092, 9.855, 23.076], [3.095, 3.13, 21.692], [10.094, 3.131, 21.69], [8.341, 8.71, 23.495], [4.848, 3.461, 23.502], [5.93, 4.503, 18.773], [1.965, 9.876, 18.457], [5.454, 1.162, 18.191], [4.432, 9.607, 19.18], [4.841, 0.652, 23.448], [10.094, 8.38, 21.686], [3.094, 8.382, 21.686], [9.793, 4.349, 19.211], [8.344, 7.269, 21.971], [2.988, 8.185, 19.079], [7.585, 2.68, 17.274], [4.843, 7.269, 21.971], [3.095, 4.605, 23.078], [1.501, 1.97, 19.867], [1.345, 5.9, 23.446], [6.221, 9.051, 15.277], [6.618, 6.435, 19.08], [0.72, 3.271, 17.136], [0.265, 3.515, 14.426], [3.344, 8.238, 15.573], [2.83, 1.674, 17.509], [8.345, 3.462, 23.502], [4.671, 6.789, 19.801], [10.092, 5.852, 21.49], [8.315, 2.068, 19.854], [8.344, 2.018, 21.978], [4.602, 2.572, 19.943], [1.344, 3.459, 23.506], [3.087, 0.603, 21.491], [6.285, 7.918, 17.804], [3.094, 5.854, 21.492], [10.09, 0.603, 21.493], [1.331, 0.602, 16.853], [4.844, 8.709, 23.499], [6.591, 0.603, 21.492], [7.158, 4.387, 16.269], [10.353, 0.739, 15.334], [1.341, 0.65, 23.45], [6.596, 5.853, 21.488], [6.597, 3.132, 21.689], [3.093, 9.856, 23.076], [9.338, 5.381, 13.006], [3.924, 4.657, 19.83], [2.025, 5.301, 13.176], [2.6, 4.667, 18.509], [5.384, 1.02, 14.62], [7.23, 1.24, 11.306], [7.554, 7.667, 16.096], [9.302, 8.281, 15.72], [9.892, 6.466, 12.106], [7.625, 10.259, 17.188], [0.534, 6.004, 17.507], [2.125, 1.905, 14.978], [2.537, 4.373, 11.553], [7.889, 0.435, 14.424], [5.333, 4.142, 15.494], [0.458, 1.66, 13.455], [1.324, 3.231, 15.508], [0.159, 8.827, 14.552], [8.725, 2.311, 10.701]]}, "structure_after_r2SCAN": {"cell_angstrom": [10.5, 10.5, 29.0], "elements": "O O O O O O O O O O Si O O Si O Si O Si Si Si O O Si O Si Si O O O O O O O O O Si Si Si Si O O O O Si Si Si Si O O O O O O Si O Si Si Si O Si Si O O O Si O O O O O O O Hf O O Hf O O O Hf Hf O Hf O Hf Hf Hf Hf O Hf O O Hf O O O Hf Hf Hf O O O O O O O O O O O O Hf Hf O Hf Hf O O O Hf O O Hf O O O O O Hf O O O O O O Hf O O Hf O O O O Hf O Sc O O O O Sc O Be O O O Sc O O Sc Be Sc Sc", "tags": "0000001010011001100101110011100000010111111100110101001010111010101111111112112222111122112121221122222111122212112212111111212121221221221122221111111111111111111", "positions_angstrom": [[5.554, 1.892, 6.471], [6.562, 4.452, 5.962], [10.26, 9.547, 7.908], [0.335, 1.472, 9.027], [4.855, 10.169, 7.835], [3.696, 0.195, 5.494], [8.232, 3.826, 14.828], [0.95, 10.071, 5.581], [1.895, 9.769, 15.378], [6.982, 8.707, 7.936], [5.445, 3.518, 6.765], [6.007, 9.872, 12.726], [3.357, 0.635, 12.486], [2.313, 3.588, 6.398], [0.058, 5.784, 8.174], [3.529, 7.42, 9.976], [5.317, 5.013, 12.926], [0.138, 5.9, 6.559], [1.889, 1.726, 8.63], [6.441, 10.438, 14.224], [4.656, 7.613, 8.74], [2.036, 7.178, 9.454], [1.507, 4.822, 17.394], [8.033, 3.737, 9.734], [2.177, 0.62, 5.955], [10.296, 10.442, 9.237], [9.359, 2.813, 12.6], [1.609, 2.46, 11.989], [-0.028, 10.367, 12.893], [8.821, 9.131, 5.878], [3.919, 3.954, 6.307], [5.776, 3.847, 8.355], [0.394, 7.495, 6.209], [2.238, 0.575, 7.563], [6.264, 9.827, 5.695], [4.8, 8.814, 12.364], [7.304, 8.705, 6.323], [3.022, 1.804, 11.432], [0.737, 6.083, 9.614], [3.378, 7.518, 17.387], [8.72, 0.34, 9.601], [6.394, 5.587, 10.436], [3.796, 8.66, 11.039], [5.302, 5.448, 14.497], [7.601, 5.665, 6.405], [6.919, 4.729, 9.159], [7.513, 10.294, 10.703], [3.867, 8.954, 13.706], [7.612, 5.646, 8.027], [3.918, 6.058, 10.876], [9.173, 5.46, 5.958], [10.368, 7.932, 12.731], [2.057, 3.175, 7.946], [10.387, 9.056, 6.365], [0.38, 9.597, 10.469], [5.102, 0.3, 6.351], [5.405, 5.972, 11.62], [5.566, 8.991, 8.701], [1.369, 4.71, 10.13], [10.036, 9.231, 11.824], [9.387, 4.048, 13.692], [7.103, 7.134, 5.868], [1.613, 7.285, 14.983], [1.957, 2.213, 5.532], [2.283, 5.87, 14.612], [1.336, 4.87, 6.048], [6.176, 9.574, 10.099], [5.661, 7.428, 12.26], [4.0, 3.064, 11.395], [10.14, 6.633, 10.621], [2.78, 1.318, 9.899], [8.436, 9.226, 11.521], [3.443, 1.081, 19.204], [2.136, 4.76, 15.821], [8.437, 7.229, 19.824], [1.416, 7.446, 21.999], [6.605, 6.268, 15.004], [7.823, 6.022, 17.406], [8.416, 6.08, 23.475], [10.166, 4.781, 23.104], [4.919, 2.197, 22.002], [4.919, 6.078, 23.471], [10.199, 6.37, 19.324], [4.072, 10.052, 16.279], [10.284, 2.579, 19.173], [8.606, 1.2, 16.242], [6.664, 10.03, 23.101], [6.669, 4.784, 23.102], [10.089, 1.118, 17.825], [6.577, 2.665, 19.097], [6.665, 8.557, 21.709], [3.913, 6.334, 14.747], [1.416, 2.195, 22.003], [1.404, 7.371, 19.893], [1.415, 8.886, 23.524], [8.414, 0.828, 23.479], [5.726, 9.948, 17.43], [3.5, 0.616, 14.466], [10.164, 10.032, 23.102], [3.167, 3.307, 21.718], [10.167, 3.307, 21.716], [8.413, 8.887, 23.521], [4.92, 3.637, 23.528], [5.982, 4.631, 18.814], [2.001, 9.979, 18.492], [5.495, 1.287, 18.206], [4.469, 9.749, 19.188], [4.913, 0.828, 23.474], [10.166, 8.557, 21.712], [3.166, 8.558, 21.712], [9.913, 4.495, 19.263], [8.416, 7.445, 21.997], [3.054, 8.298, 19.1], [7.624, 2.799, 17.293], [4.915, 7.446, 21.997], [3.168, 4.781, 23.104], [1.568, 2.123, 19.896], [1.417, 6.076, 23.472], [6.264, 9.186, 15.305], [6.679, 6.574, 19.089], [0.745, 3.37, 17.189], [0.211, 3.549, 14.51], [3.333, 8.291, 15.592], [2.848, 1.764, 17.518], [8.417, 3.638, 23.529], [4.735, 6.938, 19.822], [10.164, 6.028, 21.516], [8.374, 2.26, 19.88], [8.416, 2.195, 22.004], [4.654, 2.714, 19.962], [1.416, 3.635, 23.532], [3.159, 0.779, 21.518], [6.32, 8.058, 17.83], [3.166, 6.03, 21.518], [10.162, 0.779, 21.519], [1.362, 0.66, 16.893], [4.916, 8.886, 23.525], [6.664, 0.78, 21.518], [7.147, 4.493, 16.29], [10.356, 0.723, 15.359], [1.413, 0.827, 23.476], [6.668, 6.029, 21.514], [6.669, 3.308, 21.715], [3.165, 10.033, 23.102], [9.392, 5.481, 13.05], [3.99, 4.805, 19.859], [1.993, 5.319, 13.192], [2.645, 4.788, 18.537], [5.363, 1.102, 14.605], [7.256, 1.238, 11.323], [7.553, 7.765, 16.108], [9.301, 8.354, 15.706], [9.962, 6.53, 12.12], [7.66, 10.375, 17.22], [0.586, 6.123, 17.529], [2.097, 1.965, 15.007], [2.559, 4.397, 11.57], [7.878, 0.601, 14.454], [5.321, 4.206, 15.524], [0.436, 1.73, 13.5], [1.321, 3.299, 15.553], [0.158, 8.936, 14.562], [8.738, 2.328, 10.728]]}, "run_times": ["melt and quench of 2 cells with the learned potential PET-MAD, 64 runs (163 atoms): 2,626 to 5,977 s each on 4 vCPUs (AMD EPYC, Intel Xeon).", "r²SCAN relaxation, 128 runs (163 atoms): 97 to 1,027 s each on 16 vCPUs (AMD EPYC, Intel Xeon).", "HSE06 single point, 4 runs (163 atoms): 608 to 987 s each on 16 vCPUs (AMD EPYC, Intel Xeon)."]}